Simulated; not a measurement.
{"formula": "KAlF4", "space_group": "P2_1/m", "property": "electronic permittivity and Born charges", "method": {"name": "HSE06 perturbation theory, with the ions held, on the structure from r²SCAN", "program": "dft", "known_error": "In our tests of HSE06 on 19 crystals without moments, the electronic permittivity was typically 2% from the measured one, and at worst 35% too low."}, "notes": ["The indices and the reflectance, at normal incidence, hold well below the gap and above the vibrations, and the polarisability is by Clausius and Mossotti's relation. A single permittivity is a mean over directions, and the single index and the reflectance follow from the mean electronic permittivity. The principal indices are listed lowest first, and the birefringence is their spread.", "Tensors have x along a and y in the plane of a and b, and a Born tensor is that of the atom at its site's listed position, with a row for each direction of the field. An element's sites are numbered in the structure's order.", "The structure's stability wasn't tested in HSE06.", "The remaining notes are on the crystal's structure and ground state.", "The gap of a halide in r²SCAN is typically 25 to 35% too narrow, by our tests."], "structure": {"cell": {"a": 6.411, "b": 7.239, "c": 7.344, "beta": 106.63}, "sites": [["K", "2e", 0.4458, 0.25, 0.3619], ["K", "2e", 0.4629, 0.25, 0.8643], ["Al", "2a", 0, 0, 0], ["Al", "2c", 0, 0, 0.5], ["F", "2e", 0.9471, 0.25, 0.9624], ["F", "2e", 0.9549, 0.25, 0.5138], ["F", "4f", 0.0052, 0.0266, 0.2513], ["F", "4f", 0.2841, 0.0333, 0.5768], ["F", "4f", 0.2822, 0.039, 0.064]], "relaxed_in": "r²SCAN", "starting_structure": "a measured one from the Crystallography Open Database"}, "values": {"electronic_permittivity": 1.86, "refractive_index": 1.36, "principal_refractive_indices": [1.359, 1.363, 1.37], "birefringence": 0.011, "reflectance_below_the_gap": 0.024, "electronic_polarisability_Å3_per_formula_unit": 4.34, "electronic_permittivity_tensor": [[1.85, 0, 0], [0, 1.88, 0], [0, 0, 1.86]], "born_charges_e": [{"site": "K1", "mean": 1.17, "tensor": [[1.18, 0, 0.02], [0, 1.21, 0], [0.02, 0, 1.12]]}, {"site": "K2", "mean": 1.17, "tensor": [[1.18, 0, 0.02], [0, 1.22, 0], [0.02, 0, 1.1]]}, {"site": "Al1", "mean": 2.9, "tensor": [[2.73, 0.04, -0.07], [0.01, 3.0, -0.03], [-0.07, 0.07, 2.98]]}, {"site": "Al2", "mean": 2.9, "tensor": [[2.75, 0.08, -0.09], [0.01, 3.0, 0.04], [-0.09, -0.04, 2.97]]}, {"site": "F1", "mean": -1.03, "tensor": [[-0.77, 0, -0.03], [0, -1.61, 0], [-0.03, 0, -0.72]]}, {"site": "F2", "mean": -1.03, "tensor": [[-0.76, 0, -0.01], [0, -1.62, 0], [-0.01, 0, -0.71]]}, {"site": "F3", "mean": -1.03, "tensor": [[-0.79, -0.04, 0.26], [-0.04, -0.73, -0.01], [0.26, -0.01, -1.57]]}, {"site": "F4", "mean": -1.0, "tensor": [[-1.18, -0.04, -0.1], [-0.05, -0.93, -0.02], [-0.1, -0.01, -0.9]]}, {"site": "F5", "mean": -1.0, "tensor": [[-1.18, -0.05, -0.08], [-0.06, -0.93, -0.01], [-0.08, -0.02, -0.89]]}]}, "ground_state": {"method": "r²SCAN", "program": "dft", "energy_above_hull_meV_per_atom": 0, "magnetic_order": "none"}, "run_times": {"this_property": ["HSE06 single point (24 atoms, 8 k-points): 19 s on 16 vCPUs (Intel Xeon).", "HSE06 DFPT permittivity and Born charges with their ground state (24 atoms, 8 k-points, further k-points of its own for the field's response): 1.8 min on 16 vCPUs (Intel Xeon).", "Together these used 34 vCPU-minutes."]}}